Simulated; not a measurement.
{"formula": "CsCeSe2", "space_group": "P6_3/mmc", "property": "refractive index and optical absorption", "method": {"name": "r²SCAN+rVV10 by independent particles, moved to HSE06's gap, without excitons, local fields, phonons or spin–orbit coupling", "program": "dft", "known_error": "We have no test on magnets, and in our tests on 54 other crystals with direct gaps over 1.2 eV, it missed the refractive index measured below the gap by 3% on average."}, "notes": ["Spin–orbit coupling, which is left out, splits a partly filled f shell, and may change the gap and this spectrum markedly.", "The onsets share the error of HSE06's gap. We have no test on such magnets, and in our tests on 44 magnetic insulators of 3d metals HSE06 missed the measured gap by 0.7 eV on average.", "The remaining notes are on the crystal's structure and ground state.", "r²SCAN leaves the 4f electron of trivalent Ce at the Fermi level, which can make an insulator a metal. A partly filled 4f shell has several states in r²SCAN, and a calculation can end in one that is up to 0.1 eV per atom above the lowest.", "r²SCAN+rVV10 can choose the wrong magnetic order, or give one to a crystal that really has none."], "caution": "Some of these results are doubtful; see the notes after them.", "structure": {"cell": {"a": 4.403, "c": 16.605}, "sites": [["Cs", "2c", "1/3", "2/3", 0.25], ["Ce", "2a", 0, 0, 0], ["Se", "4f", "1/3", "2/3", 0.596]], "relaxed_in": "r²SCAN+rVV10", "starting_structure": "a calculated one from the Open Quantum Materials Database"}, "values": {"refractive_index_at_long_wavelengths": 2.08, "electronic_permittivity": 4.32, "refractive_index_at_589_nm": 2.15, "refractive_index_at_589_nm_by_polarisation": {"across c": 2.17, "along c": 2.09}, "birefringence_at_long_wavelengths": 0.069, "birefringence_at_589_nm": 0.083, "abbe_number": 21, "onset_of_direct_absorption_at_1_per_μm_eV": 3.02, "onset_above_band_gap_eV": 0.04, "onset_of_direct_absorption_at_10_per_μm_eV": 4.89, "direct_absorption_at_589_nm_per_μm": 0, "efficiency_of_an_ideal_solar_cell_0.5_μm_thick_by_direct_absorption_percent": 3.2}, "ground_state": {"method": "r²SCAN+rVV10", "program": "dft", "energy_above_hull_meV_per_atom": 0, "magnetic_order": "antiferromagnetic", "kind_of_order_is_decided_in_this_method": false}, "notes_on_the_results": {"notes": ["Every transition is moved up by 2.02 eV, which makes the least direct gap 2.99 eV, as in HSE06. That is also its band gap. The spectrum's run in the DFT code moved the transitions up by 1.81 eV, and our own script moved them from there to HSE06's direct gap, keeping their dipoles and finding the change in ε₁ by the Kramers–Kronig relation.", "The transition across r²SCAN+rVV10's least direct gap is weak: its Kane energy 2|p|²/m is 0.02 eV, as a mean over polarisations (0.02 across c and 0.01 along c). Several states lie at each end, and the Kane energy is summed over those at one end. The first transition at that point whose mean Kane energy is 1 eV or more lies 1.89 eV higher.", "Some polarisation reaches 1 per μm at 3.01 eV, and at 3.54 eV all of them do, a spread of 0.53 eV. By axis, it is first reached at 3.01 eV across c and 3.54 eV along c. In between, the strongest absorption falls back to 1.1 per μm, at 3.26 eV.", "Up to 10 eV, the mean ε₂, smoothed by 0.1 eV, has peaks of 0.19 at 3.1 eV, 6.2 at 5.7 eV and 8.8 at 8.1 eV.", "The mean indices, the absorption, its onsets and the efficiency are from n and k averaged over the three principal polarisations, whose permittivities are the eigenvalues of the complex tensor. The electronic permittivity is the mean of those eigenvalues in the static limit, and so needn't be the mean index squared.", "Sunlight (AM1.5G) offers 1.9 mA/cm² above the band gap of 2.99 eV, of which a film 500 nm thick on a mirror, with no reflection at its front, absorbs 1.3. With only the radiative loss of a perfect absorber with that gap, a film's efficiency would be 3.2%. That is as uncertain as the absorption near the edge.", "The shift exceeds the gap that it corrects, so the strength of the absorption near the edge is uncertain. Where that absorption is strong, the index is uncertain too, even at long wavelengths. In a magnet one shift for all transitions is crude, and those within an ion's own shell, which colour many such crystals, are missing. r²SCAN+rVV10 misplaces the f levels of Ce, so the transitions from or to them are unreliable.", "The order of its spins splits polarisations that the given structure makes alike, so the spread of the onsets is unsure, and the birefringence may owe something to that order.", "The remaining notes are on the crystal's structure and ground state.", "The magnetic order is undecided, since the lowest states are too close to rank with confidence.", "The gap depends on the order: in r²SCAN+rVV10 and on the same k-points, another state, with a net moment of 1.0 μB per formula unit, has a gap that is 0.07 eV narrower.", "Beside the open 4f shell of trivalent Ce, the gap in r²SCAN+rVV10 usually opens at the 4f levels, and one of this size was typically a third of HSE06's in our tests."]}, "run_times": {"this_property": ["HSE06 single point with band energies (16 atoms, 18 k-points, bands at 7 k-points, spin-polarised): 28 min on 16 vCPUs (Intel Xeon).", "HSE06 single point with band energies (16 atoms, 18 k-points, bands at 7 k-points, spin-polarised): 11 min on 32 vCPUs (Intel Xeon).", "PBEsol+U single point (16 atoms, 6 k-points, spin-polarised): 6.1 min on 4 vCPUs (Intel Xeon).", "PBEsol+U single point (16 atoms, 6 k-points, spin-polarised): 9 s on 16 vCPUs (Intel Xeon).", "PBEsol+U search for the lowest filling of the orbitals (16 atoms, 6 k-points, spin-polarised, light settings): 93 s on 4 vCPUs (Intel Xeon).", "r²SCAN+rVV10 single point with independent-particle optics, 2 runs (16 atoms, 150 k-points, spin-polarised): 2.1 min (1 k-point for the optics, 75 empty bands) and 61 min (143 empty bands, k·p interpolation between the k-points) on 16 vCPUs (Intel Xeon).", "Together these used 31 vCPU-hours.", "Of these, the runs added for an absorption spectrum (methods run: r²SCAN+rVV10) used 17 vCPU-hours.", "A calculation may also rest on runs that weren't added for it."]}}